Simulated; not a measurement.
{"formula": "Nb2Ru5ZnB2", "space_group": "P4/mbm", "property": "plasma frequency and Fermi velocity", "method": {"name": "r²SCAN", "program": "The DFT code and BoltzTraP2 26.3.1", "known_error": "In our tests on 28 metals, its plasma frequencies missed the measured ones by 13% in the median and were mostly too high, most of all in the magnets Fe and FeSn, at 1.7 and 2.6 times the measured."}, "notes": ["BoltzTraP2 interpolated the bands from 220 irreducible k-points. The sums over the Fermi surface are at 300 K, without spin–orbit coupling. The plasma frequency is Drude's, unscreened. All electrons are taken to have one mean free path λ, which isn't calculated. Correlations that make electrons heavier are left out."], "values": {"plasma_frequency_eV": 3.73, "rms_fermi_velocity_1e5_m_per_s": 3.8, "resistivity_times_mean_free_path_1e-16_ohm_m2": 14.6, "lowest_plasma_frequency_eV": 2.4, "highest_plasma_frequency_eV": 5.5, "resistivity_times_mean_free_path_along_best_axis_1e-16_ohm_m2": 7.16, "resistivity_times_mean_free_path_along_worst_axis_1e-16_ohm_m2": 30.2}, "structure": {"cell": {"a": 9.217, "c": 3}, "sites": [["Nb", "4g", 0.176, 0.676, 0], ["Ru", "2c", 0, 0.5, 0.5], ["Ru", "8j", 0.0713, 0.2153, 0.5], ["Zn", "2a", 0, 0, 0], ["B", "4g", 0.374, 0.874, 0]], "relaxed_in": "r²SCAN", "starting_structure": "a calculated one from the Alexandria database"}, "ground_state": {"method": "r²SCAN", "program": "dft", "energy_above_hull_meV_per_atom": 0, "magnetic_order": "none"}, "notes_on_the_results": {"notes": ["The plasma frequency is 2.40 eV in the ab plane and 5.50 along c, with a root mean square of 3.73. On their own k-mesh, these sums have 0.47 states per eV and atom at the Fermi level.", "The resistivity times λ is 30.2 × 10⁻¹⁶ Ω m² in the ab plane and 7.16 along c, with a harmonic mean of 14.6."]}, "run_times": {"this_property": ["r²SCAN single point with band energies, 5 runs (20 atoms, 162 k-points): from 13 s (bands at 45 k-points) to 54 s (bands at 320 k-points) on 16 vCPUs, summing to 2.3 min.", "BoltzTraP2, band interpolation and Boltzmann transport, 3 runs (20 atoms): from 7 s (13 bands, 45 irreducible k-points) to 8 s (14 bands, 220 irreducible k-points) on 4 vCPUs (AMD EPYC), summing to 23 s.", "Together these used 38 vCPU-minutes."]}}